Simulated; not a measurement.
{"formula": "BaTa2O3(AsO4)2", "space_group": "R-3m", "property": "dielectric response", "method": {"name": "r²SCAN perturbation theory, at 0 K", "program": "dft"}, "notes": ["The indices and the reflectance, at normal incidence, hold well below the gap and above the vibrations, and the polarisability is by Clausius and Mossotti's relation. A single permittivity is a mean over directions, and the single index and the reflectance follow from the mean electronic permittivity. The principal indices are listed lowest first, and the birefringence is their spread.", "Tensors have x along a and y in the plane of a and b, and a Born tensor is that of the atom at its site's listed position, with a row for each direction of the field. An element's sites are numbered in the structure's order.", "The listed frequencies are harmonic, at Γ and transverse, with each degenerate set given once, and a negative one is imaginary. Stability away from Γ wasn't calculated.", "The values leave out spin–orbit coupling.", "The remaining notes are on the crystal's structure and ground state.", "In a wide-gap oxide of Ti, V, Nb, Ta, Mo or W, the gap in r²SCAN is typically 0 to 15% below the measured edge of absorption, by our tests."], "caution": "Some of these results are doubtful; see the notes after them.", "structure": {"cell": {"a": 5.456, "c": 28.942}, "sites": [["Ba", "3a", 0, 0, 0], ["Ta", "6c", 0, 0, 0.1305], ["As", "6c", 0, 0, 0.398], ["O", "6c", 0, 0, 0.341], ["O", "9d", 0.5, 0, 0.5], ["O", "18h", 0.1648, 0.8352, 0.0845]], "relaxed_in": "r²SCAN", "starting_structure": "a calculated one, made by putting other elements into a structure from the Materials Project or the Crystallography Open Database and relaxing it with the learned potential PET-OMat"}, "values": {"static_permittivity": null, "electronic_permittivity": 3.6, "ionic_permittivity": null, "refractive_index": 1.9, "principal_refractive_indices": [1.841, 1.924, 1.924], "birefringence": 0.083, "reflectance_below_the_gap": 0.096, "electronic_polarisability_Å3_per_formula_unit": 27.5, "static_permittivity_tensor": null, "electronic_permittivity_tensor": [[3.7, 0, 0], [0, 3.7, 0], [0, 0, 3.39]], "born_charges_e": [{"site": "Ba", "mean": 2.77, "tensor": [[2.52, 0, 0], [0, 2.52, 0], [0, 0, 3.28]]}, {"site": "Ta", "mean": 7.77, "tensor": [[8.29, 0, 0], [0, 8.29, 0], [0, 0, 6.74]]}, {"site": "As", "mean": 4.11, "tensor": [[4.3, 0, 0], [0, 4.3, 0], [0, 0, 3.74]]}, {"site": "O1", "mean": -1.64, "tensor": [[-1.46, 0, 0], [0, -1.46, 0], [0, 0, -1.99]]}, {"site": "O2", "mean": -3.02, "tensor": [[-1.15, 0, 0], [0, -5.68, 2.98], [0, 1.87, -2.24]]}, {"site": "O3", "mean": -2.37, "tensor": [[-3.07, 1.12, 1.21], [1.12, -1.77, -0.7], [0.94, -0.54, -2.26]]}], "infrared_active_frequencies_cm-1": [-60, 68, 122, 136, 197, 221, 263, 320, 376, 391, 416, 647, 792, 858, 913, 1067], "permittivity_that_each_adds": null, "other_optical_frequencies_cm-1": [-81, 99, 120, 154, 164, 194, 253, 283, 324, 400, 437, 792, 901, 981], "highest_polar_longitudinal_frequency_cm-1": 1076}, "ground_state": {"method": "r²SCAN", "program": "dft", "energy_above_hull_meV_per_atom": 13, "magnetic_order": "none"}, "notes_on_the_results": {"notes": ["The static permittivity is too unsure to count as a result. A vibration at Γ is imaginary, at 81i cm⁻¹, so in r²SCAN the crystal would distort, unless zero-point motion or heat holds it. The ions' response holds only at a minimum. Moving the atoms along the vibration at 81i cm⁻¹ would lower the space group to R32. From the electrons and the real vibrations alone, the static permittivity would be 23.9 in the plane of a and b and 12.3 along c, with a mean of 20.0. That leaves out a polar vibration that came out imaginary or at zero, so a real crystal's value may be far higher for a field along that vibration's dipole.", "The lowest optical vibration's kinetic energy is 100% O, and the highest one's 97% O.", "By site, the lowest vibration's kinetic energy is 50% O3 and 50% O2.", "The structure's symmetry forbids piezoelectricity.", "The remaining notes are on the crystal's structure and ground state.", "The crystal lies 13 meV per atom above another structure of this formula, one from our own calculations in space group R-3c."], "on_the_method": {"known_error": "In our tests against measurements, in r²SCAN, electronic permittivities under 5, in transition metals' compounds, were typically 10% off (4 crystals)."}}, "run_times": {"this_property": ["r²SCAN DFPT Γ-point phonons, permittivity and Born charges with their ground state (16 atoms, 49 k-points, further k-points of its own for the field's response): 32 s on 16 vCPUs (AMD EPYC)."]}}